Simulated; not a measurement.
{"formula": "Ti4Mo2Zn3C3", "space_group": "C2/c", "property": "plasma frequency and Fermi velocity", "method": {"name": "r²SCAN", "program": "The DFT code and BoltzTraP2 26.3.1", "known_error": "In our tests on 28 metals, its plasma frequencies missed the measured ones by 13% in the median and were mostly too high, most of all in the magnets Fe and FeSn, at 1.7 and 2.6 times the measured."}, "notes": ["BoltzTraP2 interpolated the bands from 11201 irreducible k-points. The sums over the Fermi surface are at 300 K, without spin–orbit coupling. The plasma frequency is Drude's, unscreened. All electrons are taken to have one mean free path λ, which isn't calculated. Correlations that make electrons heavier are left out."], "structure": {"cell": {"a": 9.126, "b": 5.284, "c": 13.714, "beta": 102.73}, "sites": [["Ti", "8f", 0.1127, 0.079, 0.0897], ["Ti", "8f", 0.2184, 0.0858, 0.4102], ["Mo", "8f", 0.0595, 0.4147, 0.9206], ["Zn", "4e", 0, 0.8784, 0.25], ["Zn", "8f", 0.1479, 0.4346, 0.2489], ["C", "4c", 0.25, 0.25, 0], ["C", "8f", 0.0848, 0.2451, 0.5001]], "relaxed_in": "r²SCAN", "starting_structure": "a calculated one from the Open Quantum Materials Database"}, "values": {"plasma_frequency_eV": 1.89, "rms_fermi_velocity_1e5_m_per_s": 1.62, "resistivity_times_mean_free_path_1e-16_ohm_m2": 24.5, "lowest_plasma_frequency_eV": 1.7, "highest_plasma_frequency_eV": 2.21, "resistivity_times_mean_free_path_along_best_axis_1e-16_ohm_m2": 18.9, "resistivity_times_mean_free_path_along_worst_axis_1e-16_ohm_m2": 28.9}, "ground_state": {"method": "r²SCAN", "program": "dft", "energy_above_hull_meV_per_atom": 103, "magnetic_order": "none"}, "notes_on_the_results": {"notes": ["The plasma frequency is 2.21 eV at 9° from [10−1], 1.73 along b and 1.70 at 21° from the normal to the bc plane, with a root mean square of 1.89. On their own k-mesh, these sums have 0.70 states per eV and atom at the Fermi level.", "The resistivity times λ is 18.9 × 10⁻¹⁶ Ω m² at 6° from [10−1], 28.6 along b and 28.9 at 24° from the normal to the bc plane, with a harmonic mean of 24.5."]}, "run_times": {"this_property": ["r²SCAN single point with band energies, 25 runs (24 atoms, 180 k-points): from 31 s (bands at 70 k-points) to 27 min (bands at 1,019 k-points) on 16 vCPUs (Intel Xeon), summing to 88 min.", "BoltzTraP2, band interpolation and Boltzmann transport, 4 runs (24 atoms): from 3 s (9 bands, 70 irreducible k-points) to 10 s (10 bands, 1,411 irreducible k-points) on 4 vCPUs (AMD EPYC), summing to 21 s.", "BoltzTraP2, band interpolation and Boltzmann transport, 2 runs (24 atoms, 10 bands): 36 s (3,798 irreducible k-points) and 6.3 min (11,201 irreducible k-points) on 32 vCPUs.", "Together these used 27 vCPU-hours."]}}